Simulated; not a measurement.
{"formula": "AgBiSe2", "space_group": "R-3m", "property": "orbital make-up of the electronic states", "method": {"name": "r²SCAN+rVV10, with Löwdin's projections of the states", "program": "our DFT code", "known_error": "In our tests on 61 crystals, our DFT code and VASP agreed within 0.05 eV on a centre and 1 point on a share nine times in ten, but another choice of orbitals often changes a share by 10 to 60% of itself, and typically moves a centre by 0.1 eV, or by 0.3 for an early metal's d and 0.7 for a metal's p."}, "notes": ["Our DFT code projects the states on free atoms' orbitals, made orthogonal by Löwdin's method, and our own script averages over energy, so counts and shares are approximate.", "A shell's centre is the mean energy of the middle 80% of its filled states, over all its element's atoms, and its marks are the means around their 10% and 90% points. Its count includes its share of the bonds, so a formally empty shell has one too.", "Energies are from the valence-band top, and states are counted down to −12 eV, or −17 for Bi 6s, Bi 6p and Se 4p. A shell may have gaps between its marks, so its centre is a mean and needn't be a level. Weight in a distant band can pull a mark far out, and the centre too.", "The shares of the highest filled and the lowest empty state are means over any states that are degenerate with them. Those within 0.3 eV can differ, since a flatter band nearby can outweigh that state.", "The rest of the states lies in shells that aren't named, such as most elements' outer s, or in no orbital, as between the atoms. At the lowest empty state it is so large that the named shells are a poor description. Most metals' empty p shells aren't projected on, so their neighbours' counts and shares take in part of that weight.", "These states are calculated without spin–orbit coupling, which would split Bi 6p and Se 4p.", "The remaining notes are on the crystal's structure and ground state.", "A crystal with this formula and space group has been made, but this one began from another, predicted structure, and needn't have the same arrangement of atoms.", "r²SCAN+rVV10 puts Cu's and Ag's filled d levels too high, so such a compound's gap is typically 0.6 to 1.1 eV too narrow, and can close.", "With spin–orbit coupling a gap in r²SCAN+rVV10 is usually too narrow, so it needn't be nearer the real one than the gap without."], "caution": "The crystal's structure or ground state is in some doubt; see the notes after the results.", "values": {"filled_shells": {"Ag 4d": {"electrons_per_atom": 9.8, "centre_eV": -3.27, "lower_mark_eV": -4.3, "upper_mark_eV": -2.2}, "Bi 6s": {"electrons_per_atom": 2.0, "centre_eV": -9.95, "lower_mark_eV": -13.4, "upper_mark_eV": -2.8}, "Bi 6p": {"electrons_per_atom": 2.3, "centre_eV": null, "lower_mark_eV": null, "upper_mark_eV": -1.8}, "Se 4p": {"electrons_per_atom": 4.7, "centre_eV": -2.11, "lower_mark_eV": -4.8, "upper_mark_eV": -0.4}}, "shares_within_0.3_eV_of_the_valence_band_top_percent": {"Se 4p": 79, "Bi 6s": 11, "Ag 4d": 6, "Bi 6p": 1, "the rest": 3}, "shares_within_0.3_eV_of_the_conduction_band_bottom_percent": {"Bi 6p": 56, "Se 4p": 7, "Ag 4d": 2, "the rest": 35}, "shares_of_the_highest_filled_state_percent": {"Se 4p": 80, "Bi 6s": 12, "Ag 4d": 6, "the rest": 2}, "shares_of_the_lowest_empty_state_percent": {"Bi 6p": 51, "Ag 4d": 2, "Se 4p": 1, "the rest": 46}}, "structure": {"cell": {"a": 4.247, "c": 24.24}, "sites": [["Ag", "3a", 0, 0, 0], ["Bi", "3b", 0, 0, 0.5], ["Se", "6c", 0, 0, 0.1009]], "relaxed_in": "r²SCAN+rVV10", "starting_structure": "a calculated one from the Alexandria database"}, "ground_state": {"method": "r²SCAN+rVV10", "program": "our DFT code", "energy_above_hull_meV_per_atom": 150, "magnetic_order": "none"}, "notes_on_the_results": {"notes": ["Part of Bi 6p lies far down, among the s bands, which pull its lower mark down to −10.9 eV, and can pull its centre too, which comes out at −3.81 eV, so neither is given as a value.", "The remaining notes are on the crystal's structure and ground state.", "The crystal lies 150 meV per atom above another structure of this formula, one from the Materials Project in space group R-3m too but with its atoms arranged differently."]}, "run_times": {"this_property": ["Our DFT code, r²SCAN+rVV10 single point with density of states (4 atoms, 7×7×7 k-mesh, 15×15×15 k-mesh for the density of states): 19 s on 16 vCPUs (Intel Xeon)."]}}